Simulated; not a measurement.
{"series": "on Ge(100)-(2×1), with one H on each dimer atom: a precursor of Si binds at Ge–H and loses Cl as HCl", "what_changes": "the rest of the precursor", "about": "These values are gathered from the members' own records, and the series may have further members that aren't given here. A pair of members is compared in the methods that have both. The methods disagree on it if two put it in opposite orders, each by more than any stated margin, and it's otherwise too close to tell if one is within that margin. Signs are counted likewise. A percentage is null where the mean size is within the margin. Agreement between methods doesn't show that they're right.", "quantities": [{"quantity": "the barrier from the lowest earlier minimum on the surface to the saddle, in eV", "methods_and_checks": [{"for": ["SiCl₄", "SiH₂Cl₂"], "about": "Plane-wave PAW DFT on slabs in the DFT code, with no zero-point terms. A learned potential proposed the structures, r²SCAN+rVV10 converged them, and any other method is a single point on those. This sort of step hasn't been checked against measurements. Where 17 of our saddles' energies from the gas were set against experiments, mostly for small molecules on silicon and metals, r²SCAN+rVV10 was off by 0.38 eV on average (70% of their mean size), and too low in 16. On the same structures the error was 0.30 eV (55%) in rev-vdW-DF2, 0.28 eV (51%) in RPBE. RPBE has no dispersion term, so can put a state that dispersion binds, as it does a large adsorbed molecule, far too high. The methods' agreement is therefore also counted without it. A value “on a cluster” is a hybrid's on the slab, corrected to the named method on a cluster that is cut from it, and so isn't independent of that hybrid's."}, {"for": ["Si₂Cl₆"], "about": "Plane-wave PAW DFT on slabs in the DFT code, with no zero-point terms. A learned potential proposed the structures, r²SCAN+rVV10 converged them, and any other method is a single point on those. This sort of step hasn't been checked against measurements. Where 17 of our saddles' energies from the gas were set against experiments, mostly for small molecules on silicon and metals, r²SCAN+rVV10 was off by 0.38 eV on average (70% of their mean size), and too low in 16. On the same structures the error was 0.30 eV (55%) in rev-vdW-DF2, 0.28 eV (51%) in RPBE. RPBE has no dispersion term, so can put a state that dispersion binds, as it does a large adsorbed molecule, far too high. The methods' agreement is therefore also counted without it."}], "members": [{"member": "SiCl₄", "r²SCAN+rVV10": 1.8, "CCSD(T) on a cluster": 2.11, "HSE06-D3(BJ)": 1.81, "rev-vdW-DF2": 1.57, "RPBE": 1.99, "ωB97M-V": 2.07}, {"member": "SiH₂Cl₂", "r²SCAN+rVV10": 1.67, "CCSD(T) on a cluster": 1.96, "HSE06-D3(BJ)": 1.69, "rev-vdW-DF2": 1.52, "RPBE": 1.84, "ωB97M-V": 1.93}, {"member": "Si₂Cl₆", "r²SCAN+rVV10": 1.68, "HSE06-D3(BJ)": 1.69, "rev-vdW-DF2": 1.5, "RPBE": 1.8, "ωB97M-V": 1.93}], "agreement": {"margin": 0.03, "all methods but CCSD(T) on a cluster and RPBE": {"on_each_member's_sign": {"agree": 3, "disagree": 0}, "on_each_pair's_order": {"agree": 2, "disagree": 0, "too_close_to_tell": 1}}, "all methods": {"on_each_member's_sign": {"agree": 3, "disagree": 0}, "on_each_pair's_order": {"agree": 2, "disagree": 0, "too_close_to_tell": 1}}, "HSE06-D3(BJ) against r²SCAN+rVV10": {"on_each_member's_sign": {"agree": 3, "disagree": 0}, "on_each_pair's_order": {"agree": 2, "disagree": 0, "too_close_to_tell": 1}, "mean_difference": 0.0133, "mean_absolute_difference_as_percent_of_the_mean_size": 0.8, "mean_absolute_difference_in_changes_between_members_as_percent_of_their_mean_size": 7.7}, "rev-vdW-DF2 against r²SCAN+rVV10": {"on_each_member's_sign": {"agree": 3, "disagree": 0}, "on_each_pair's_order": {"agree": 2, "disagree": 0, "too_close_to_tell": 1}, "mean_difference": -0.187, "mean_absolute_difference_as_percent_of_the_mean_size": 10.9, "mean_absolute_difference_in_changes_between_members_as_percent_of_their_mean_size": 61.5}, "ωB97M-V against r²SCAN+rVV10": {"on_each_member's_sign": {"agree": 3, "disagree": 0}, "on_each_pair's_order": {"agree": 2, "disagree": 0, "too_close_to_tell": 1}, "mean_difference": 0.26, "mean_absolute_difference_as_percent_of_the_mean_size": 15.1, "mean_absolute_difference_in_changes_between_members_as_percent_of_their_mean_size": 15.4}, "RPBE against r²SCAN+rVV10": {"on_each_member's_sign": {"agree": 3, "disagree": 0}, "on_each_pair's_order": {"agree": 2, "disagree": 0, "too_close_to_tell": 1}, "mean_difference": 0.16, "mean_absolute_difference_as_percent_of_the_mean_size": 9.3, "mean_absolute_difference_in_changes_between_members_as_percent_of_their_mean_size": 53.8}, "CCSD(T) on a cluster against r²SCAN+rVV10": {"on_each_member's_sign": {"agree": 2, "disagree": 0}, "on_each_pair's_order": {"agree": 1, "disagree": 0}, "mean_difference": 0.3, "mean_absolute_difference_as_percent_of_the_mean_size": 17.3, "mean_absolute_difference_in_changes_between_members_as_percent_of_their_mean_size": 15.4}}}, {"quantity": "the largest rise on the whole way from the reactants to the products, any desorption included, in eV", "methods_and_checks": [{"for": ["SiCl₄", "SiH₂Cl₂"], "about": "Plane-wave PAW DFT on slabs in the DFT code, with no zero-point terms. A learned potential proposed the structures, r²SCAN+rVV10 converged them, and any other method is a single point on those. This sort of step hasn't been checked against measurements. Where 17 of our saddles' energies from the gas were set against experiments, mostly for small molecules on silicon and metals, r²SCAN+rVV10 was off by 0.38 eV on average (70% of their mean size), and too low in 16. On the same structures the error was 0.30 eV (55%) in rev-vdW-DF2, 0.28 eV (51%) in RPBE. RPBE has no dispersion term, so can put a state that dispersion binds, as it does a large adsorbed molecule, far too high. The methods' agreement is therefore also counted without it. A value “on a cluster” is a hybrid's on the slab, corrected to the named method on a cluster that is cut from it, and so isn't independent of that hybrid's."}, {"for": ["Si₂Cl₆"], "about": "Plane-wave PAW DFT on slabs in the DFT code, with no zero-point terms. A learned potential proposed the structures, r²SCAN+rVV10 converged them, and any other method is a single point on those. This sort of step hasn't been checked against measurements. Where 17 of our saddles' energies from the gas were set against experiments, mostly for small molecules on silicon and metals, r²SCAN+rVV10 was off by 0.38 eV on average (70% of their mean size), and too low in 16. On the same structures the error was 0.30 eV (55%) in rev-vdW-DF2, 0.28 eV (51%) in RPBE. RPBE has no dispersion term, so can put a state that dispersion binds, as it does a large adsorbed molecule, far too high. The methods' agreement is therefore also counted without it."}], "members": [{"member": "SiCl₄", "r²SCAN+rVV10": 1.8, "CCSD(T) on a cluster": 2.11, "HSE06-D3(BJ)": 1.81, "rev-vdW-DF2": 1.57, "RPBE": 2.38, "ωB97M-V": 2.07}, {"member": "SiH₂Cl₂", "r²SCAN+rVV10": 1.67, "CCSD(T) on a cluster": 1.96, "HSE06-D3(BJ)": 1.69, "rev-vdW-DF2": 1.52, "RPBE": 2.1, "ωB97M-V": 1.93}, {"member": "Si₂Cl₆", "r²SCAN+rVV10": 1.68, "HSE06-D3(BJ)": 1.69, "rev-vdW-DF2": 1.5, "RPBE": 2.44, "ωB97M-V": 1.93}], "agreement": {"margin": 0.03, "all methods but CCSD(T) on a cluster and RPBE": {"on_each_member's_sign": {"agree": 3, "disagree": 0}, "on_each_pair's_order": {"agree": 2, "disagree": 0, "too_close_to_tell": 1}}, "all methods": {"on_each_member's_sign": {"agree": 3, "disagree": 0}, "on_each_pair's_order": {"agree": 1, "disagree": 1, "too_close_to_tell": 1}}, "HSE06-D3(BJ) against r²SCAN+rVV10": {"on_each_member's_sign": {"agree": 3, "disagree": 0}, "on_each_pair's_order": {"agree": 2, "disagree": 0, "too_close_to_tell": 1}, "mean_difference": 0.0133, "mean_absolute_difference_as_percent_of_the_mean_size": 0.8, "mean_absolute_difference_in_changes_between_members_as_percent_of_their_mean_size": 7.7}, "rev-vdW-DF2 against r²SCAN+rVV10": {"on_each_member's_sign": {"agree": 3, "disagree": 0}, "on_each_pair's_order": {"agree": 2, "disagree": 0, "too_close_to_tell": 1}, "mean_difference": -0.187, "mean_absolute_difference_as_percent_of_the_mean_size": 10.9, "mean_absolute_difference_in_changes_between_members_as_percent_of_their_mean_size": 61.5}, "ωB97M-V against r²SCAN+rVV10": {"on_each_member's_sign": {"agree": 3, "disagree": 0}, "on_each_pair's_order": {"agree": 2, "disagree": 0, "too_close_to_tell": 1}, "mean_difference": 0.26, "mean_absolute_difference_as_percent_of_the_mean_size": 15.1, "mean_absolute_difference_in_changes_between_members_as_percent_of_their_mean_size": 15.4}, "RPBE against r²SCAN+rVV10": {"on_each_member's_sign": {"agree": 3, "disagree": 0}, "on_each_pair's_order": {"agree": 1, "disagree": 1, "too_close_to_tell": 1}, "mean_difference": 0.59, "mean_absolute_difference_as_percent_of_the_mean_size": 34.4, "mean_absolute_difference_in_changes_between_members_as_percent_of_their_mean_size": 253.8}, "CCSD(T) on a cluster against r²SCAN+rVV10": {"on_each_member's_sign": {"agree": 2, "disagree": 0}, "on_each_pair's_order": {"agree": 1, "disagree": 0}, "mean_difference": 0.3, "mean_absolute_difference_as_percent_of_the_mean_size": 17.3, "mean_absolute_difference_in_changes_between_members_as_percent_of_their_mean_size": 15.4}}}, {"quantity": "the saddle's energy from the gas, in eV", "methods_and_checks": [{"for": ["SiCl₄", "SiH₂Cl₂"], "about": "Plane-wave PAW DFT on slabs in the DFT code, with no zero-point terms. A learned potential proposed the structures, r²SCAN+rVV10 converged them, and any other method is a single point on those. This sort of step hasn't been checked against measurements. Where 17 of our saddles' energies from the gas were set against experiments, mostly for small molecules on silicon and metals, r²SCAN+rVV10 was off by 0.38 eV on average (70% of their mean size), and too low in 16. On the same structures the error was 0.30 eV (55%) in rev-vdW-DF2, 0.28 eV (51%) in RPBE. RPBE has no dispersion term, so can put a state that dispersion binds, as it does a large adsorbed molecule, far too high. The methods' agreement is therefore also counted without it. A value “on a cluster” is a hybrid's on the slab, corrected to the named method on a cluster that is cut from it, and so isn't independent of that hybrid's."}, {"for": ["Si₂Cl₆"], "about": "Plane-wave PAW DFT on slabs in the DFT code, with no zero-point terms. A learned potential proposed the structures, r²SCAN+rVV10 converged them, and any other method is a single point on those. This sort of step hasn't been checked against measurements. Where 17 of our saddles' energies from the gas were set against experiments, mostly for small molecules on silicon and metals, r²SCAN+rVV10 was off by 0.38 eV on average (70% of their mean size), and too low in 16. On the same structures the error was 0.30 eV (55%) in rev-vdW-DF2, 0.28 eV (51%) in RPBE. RPBE has no dispersion term, so can put a state that dispersion binds, as it does a large adsorbed molecule, far too high. The methods' agreement is therefore also counted without it."}], "members": [{"member": "SiCl₄", "r²SCAN+rVV10": 1.47, "CCSD(T) on a cluster": 1.68, "HSE06-D3(BJ)": 1.31, "rev-vdW-DF2": 1.28, "RPBE": 2.38, "ωB97M-V": 1.63}, {"member": "SiH₂Cl₂", "r²SCAN+rVV10": 1.38, "CCSD(T) on a cluster": 1.6, "HSE06-D3(BJ)": 1.25, "rev-vdW-DF2": 1.26, "RPBE": 2.1, "ωB97M-V": 1.57}, {"member": "Si₂Cl₆", "r²SCAN+rVV10": 1.18, "HSE06-D3(BJ)": 0.95, "rev-vdW-DF2": 1.07, "RPBE": 2.44, "ωB97M-V": 1.26}], "agreement": {"margin": 0.03, "all methods but CCSD(T) on a cluster and RPBE": {"on_each_member's_sign": {"agree": 3, "disagree": 0}, "on_each_pair's_order": {"agree": 2, "disagree": 0, "too_close_to_tell": 1}}, "all methods": {"on_each_member's_sign": {"agree": 3, "disagree": 0}, "on_each_pair's_order": {"agree": 0, "disagree": 2, "too_close_to_tell": 1}}, "HSE06-D3(BJ) against r²SCAN+rVV10": {"on_each_member's_sign": {"agree": 3, "disagree": 0}, "on_each_pair's_order": {"agree": 3, "disagree": 0}, "mean_difference": -0.173, "mean_absolute_difference_as_percent_of_the_mean_size": 12.9, "mean_absolute_difference_in_changes_between_members_as_percent_of_their_mean_size": 34.5}, "rev-vdW-DF2 against r²SCAN+rVV10": {"on_each_member's_sign": {"agree": 3, "disagree": 0}, "on_each_pair's_order": {"agree": 2, "disagree": 0, "too_close_to_tell": 1}, "mean_difference": -0.14, "mean_absolute_difference_as_percent_of_the_mean_size": 10.4, "mean_absolute_difference_in_changes_between_members_as_percent_of_their_mean_size": 27.6}, "ωB97M-V against r²SCAN+rVV10": {"on_each_member's_sign": {"agree": 3, "disagree": 0}, "on_each_pair's_order": {"agree": 3, "disagree": 0}, "mean_difference": 0.143, "mean_absolute_difference_as_percent_of_the_mean_size": 10.7, "mean_absolute_difference_in_changes_between_members_as_percent_of_their_mean_size": 37.9}, "RPBE against r²SCAN+rVV10": {"on_each_member's_sign": {"agree": 3, "disagree": 0}, "on_each_pair's_order": {"agree": 1, "disagree": 2}, "mean_difference": 0.963, "mean_absolute_difference_as_percent_of_the_mean_size": 71.7, "mean_absolute_difference_in_changes_between_members_as_percent_of_their_mean_size": 186.2}, "CCSD(T) on a cluster against r²SCAN+rVV10": {"on_each_member's_sign": {"agree": 2, "disagree": 0}, "on_each_pair's_order": {"agree": 1, "disagree": 0}, "mean_difference": 0.215, "mean_absolute_difference_as_percent_of_the_mean_size": 15.1, "mean_absolute_difference_in_changes_between_members_as_percent_of_their_mean_size": 11.1}}}, {"quantity": "the adsorption energy, in eV", "methods_and_checks": [{"for": ["SiCl₄", "SiH₂Cl₂"], "about": "Plane-wave PAW DFT on slabs in the DFT code, with no zero-point terms. A learned potential proposed the structures, r²SCAN+rVV10 converged them, and any other method is a single point on those. This sort of step hasn't been checked against measurements. Where 17 of our saddles' energies from the gas were set against experiments, mostly for small molecules on silicon and metals, r²SCAN+rVV10 was off by 0.38 eV on average (70% of their mean size), and too low in 16. On the same structures the error was 0.30 eV (55%) in rev-vdW-DF2, 0.28 eV (51%) in RPBE. RPBE has no dispersion term, so can put a state that dispersion binds, as it does a large adsorbed molecule, far too high. The methods' agreement is therefore also counted without it. A value “on a cluster” is a hybrid's on the slab, corrected to the named method on a cluster that is cut from it, and so isn't independent of that hybrid's."}, {"for": ["Si₂Cl₆"], "about": "Plane-wave PAW DFT on slabs in the DFT code, with no zero-point terms. A learned potential proposed the structures, r²SCAN+rVV10 converged them, and any other method is a single point on those. This sort of step hasn't been checked against measurements. Where 17 of our saddles' energies from the gas were set against experiments, mostly for small molecules on silicon and metals, r²SCAN+rVV10 was off by 0.38 eV on average (70% of their mean size), and too low in 16. On the same structures the error was 0.30 eV (55%) in rev-vdW-DF2, 0.28 eV (51%) in RPBE. RPBE has no dispersion term, so can put a state that dispersion binds, as it does a large adsorbed molecule, far too high. The methods' agreement is therefore also counted without it."}], "members": [{"member": "SiCl₄", "r²SCAN+rVV10": -0.33, "CCSD(T) on a cluster": -0.43, "HSE06-D3(BJ)": -0.5, "rev-vdW-DF2": -0.29, "RPBE": 0.38, "ωB97M-V": -0.44}, {"member": "SiH₂Cl₂", "r²SCAN+rVV10": -0.29, "CCSD(T) on a cluster": -0.36, "HSE06-D3(BJ)": -0.44, "rev-vdW-DF2": -0.26, "RPBE": 0.26, "ωB97M-V": -0.37}, {"member": "Si₂Cl₆", "r²SCAN+rVV10": -0.5, "HSE06-D3(BJ)": -0.75, "rev-vdW-DF2": -0.43, "RPBE": 0.64, "ωB97M-V": -0.67}], "agreement": {"margin": 0.03, "all methods but CCSD(T) on a cluster and RPBE": {"on_each_member's_sign": {"agree": 3, "disagree": 0}, "on_each_pair's_order": {"agree": 2, "disagree": 0, "too_close_to_tell": 1}}, "all methods": {"on_each_member's_sign": {"agree": 0, "disagree": 3}, "on_each_pair's_order": {"agree": 0, "disagree": 3}}, "HSE06-D3(BJ) against r²SCAN+rVV10": {"on_each_member's_sign": {"agree": 3, "disagree": 0}, "on_each_pair's_order": {"agree": 3, "disagree": 0}, "mean_difference": -0.19, "mean_absolute_difference_as_percent_of_the_mean_size": 50.9, "mean_absolute_difference_in_changes_between_members_as_percent_of_their_mean_size": 47.6}, "rev-vdW-DF2 against r²SCAN+rVV10": {"on_each_member's_sign": {"agree": 3, "disagree": 0}, "on_each_pair's_order": {"agree": 2, "disagree": 0, "too_close_to_tell": 1}, "mean_difference": 0.0467, "mean_absolute_difference_as_percent_of_the_mean_size": 12.5, "mean_absolute_difference_in_changes_between_members_as_percent_of_their_mean_size": 19.0}, "ωB97M-V against r²SCAN+rVV10": {"on_each_member's_sign": {"agree": 3, "disagree": 0}, "on_each_pair's_order": {"agree": 3, "disagree": 0}, "mean_difference": -0.12, "mean_absolute_difference_as_percent_of_the_mean_size": 32.1, "mean_absolute_difference_in_changes_between_members_as_percent_of_their_mean_size": 42.9}, "RPBE against r²SCAN+rVV10": {"on_each_member's_sign": {"agree": 0, "disagree": 3}, "on_each_pair's_order": {"agree": 0, "disagree": 3}, "mean_difference": 0.8, "mean_absolute_difference_as_percent_of_the_mean_size": 214.3, "mean_absolute_difference_in_changes_between_members_as_percent_of_their_mean_size": 281.0}, "CCSD(T) on a cluster against r²SCAN+rVV10": {"on_each_member's_sign": {"agree": 2, "disagree": 0}, "on_each_pair's_order": {"agree": 1, "disagree": 0}, "mean_difference": -0.085, "mean_absolute_difference_as_percent_of_the_mean_size": 27.4, "mean_absolute_difference_in_changes_between_members_as_percent_of_their_mean_size": 75.0}}}, {"quantity": "the reaction energy, in eV", "methods_and_checks": [{"for": ["SiCl₄", "SiH₂Cl₂"], "about": "Plane-wave PAW DFT on slabs in the DFT code, with no zero-point terms. A learned potential proposed the structures, r²SCAN+rVV10 converged them, and any other method is a single point on those. This sort of step hasn't been checked against measurements. Where 17 of our saddles' energies from the gas were set against experiments, mostly for small molecules on silicon and metals, r²SCAN+rVV10 was off by 0.38 eV on average (70% of their mean size), and too low in 16. On the same structures the error was 0.30 eV (55%) in rev-vdW-DF2, 0.28 eV (51%) in RPBE. RPBE has no dispersion term, so can put a state that dispersion binds, as it does a large adsorbed molecule, far too high. The methods' agreement is therefore also counted without it. A value “on a cluster” is a hybrid's on the slab, corrected to the named method on a cluster that is cut from it, and so isn't independent of that hybrid's."}, {"for": ["Si₂Cl₆"], "about": "Plane-wave PAW DFT on slabs in the DFT code, with no zero-point terms. A learned potential proposed the structures, r²SCAN+rVV10 converged them, and any other method is a single point on those. This sort of step hasn't been checked against measurements. Where 17 of our saddles' energies from the gas were set against experiments, mostly for small molecules on silicon and metals, r²SCAN+rVV10 was off by 0.38 eV on average (70% of their mean size), and too low in 16. On the same structures the error was 0.30 eV (55%) in rev-vdW-DF2, 0.28 eV (51%) in RPBE. RPBE has no dispersion term, so can put a state that dispersion binds, as it does a large adsorbed molecule, far too high. The methods' agreement is therefore also counted without it."}], "members": [{"member": "SiCl₄", "r²SCAN+rVV10": 0.29, "CCSD(T) on a cluster": 0.18, "HSE06-D3(BJ)": 0.0, "rev-vdW-DF2": 0.2, "RPBE": 0.67, "ωB97M-V": 0.22}, {"member": "SiH₂Cl₂", "r²SCAN+rVV10": 0.52, "CCSD(T) on a cluster": 0.45, "HSE06-D3(BJ)": 0.32, "rev-vdW-DF2": 0.45, "RPBE": 0.67, "ωB97M-V": 0.51}, {"member": "Si₂Cl₆", "r²SCAN+rVV10": 0.13, "HSE06-D3(BJ)": -0.23, "rev-vdW-DF2": 0.06, "RPBE": 0.79, "ωB97M-V": 0.02}], "agreement": {"margin": 0.03, "all methods but CCSD(T) on a cluster and RPBE": {"on_each_member's_sign": {"agree": 1, "disagree": 1, "too_close_to_tell": 1}, "on_each_pair's_order": {"agree": 3, "disagree": 0}}, "all methods": {"on_each_member's_sign": {"agree": 1, "disagree": 1, "too_close_to_tell": 1}, "on_each_pair's_order": {"agree": 0, "disagree": 2, "too_close_to_tell": 1}}, "HSE06-D3(BJ) against r²SCAN+rVV10": {"on_each_member's_sign": {"agree": 1, "disagree": 1, "too_close_to_tell": 1}, "on_each_pair's_order": {"agree": 3, "disagree": 0}, "mean_difference": -0.283, "mean_absolute_difference_as_percent_of_the_mean_size": 90.4, "mean_absolute_difference_in_changes_between_members_as_percent_of_their_mean_size": 41.0}, "rev-vdW-DF2 against r²SCAN+rVV10": {"on_each_member's_sign": {"agree": 3, "disagree": 0}, "on_each_pair's_order": {"agree": 3, "disagree": 0}, "mean_difference": -0.0767, "mean_absolute_difference_as_percent_of_the_mean_size": 24.5, "mean_absolute_difference_in_changes_between_members_as_percent_of_their_mean_size": 5.1}, "ωB97M-V against r²SCAN+rVV10": {"on_each_member's_sign": {"agree": 2, "disagree": 0, "too_close_to_tell": 1}, "on_each_pair's_order": {"agree": 3, "disagree": 0}, "mean_difference": -0.0633, "mean_absolute_difference_as_percent_of_the_mean_size": 20.2, "mean_absolute_difference_in_changes_between_members_as_percent_of_their_mean_size": 25.6}, "RPBE against r²SCAN+rVV10": {"on_each_member's_sign": {"agree": 3, "disagree": 0}, "on_each_pair's_order": {"agree": 0, "disagree": 2, "too_close_to_tell": 1}, "mean_difference": 0.397, "mean_absolute_difference_as_percent_of_the_mean_size": 126.6, "mean_absolute_difference_in_changes_between_members_as_percent_of_their_mean_size": 130.8}, "CCSD(T) on a cluster against r²SCAN+rVV10": {"on_each_member's_sign": {"agree": 2, "disagree": 0}, "on_each_pair's_order": {"agree": 1, "disagree": 0}, "mean_difference": -0.09, "mean_absolute_difference_as_percent_of_the_mean_size": 22.2, "mean_absolute_difference_in_changes_between_members_as_percent_of_their_mean_size": 17.4}}}]}